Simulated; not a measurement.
{"material": "C2/m TaAs₂(100) on Fd-3m YIr₂(110)", "family": "joints between two conductors", "design": {"substrate": "YIr2", "film": "TaAs2", "fit": 1}, "method": "One abrupt interface between two stoichiometric slabs in vacuum, at 0 K, with the film strained to the substrate. Indices are on the axes of each space group's standard setting. Each crystal was relaxed beforehand in r²SCAN+rVV10 in VASP. The learned potential PET-MAD ranked its faces and endings, and with D3 chose the arrangement, and but for magnetic metals and some other magnets set the film's thinning and inner displacements and each slab's far face, which DFT holds as they are. r²SCAN+rVV10 in our DFT code (PAW, 480 eV, dipole correction) relaxed up to 6 Å on each side of the interface, and the same atoms of each slab alone, for up to three pairs of endings. The values are those of the pair with the highest work of separation less the cost of its two cuts, which is the potential's less what the bare slabs gain in DFT.", "check_against_measurements": {"summary": "The works were compared with published values for 30 pairs. The 6 pairs of solid elements, whose values rest on estimated surface energies, were 0.27 J/m² off (root mean square), but the 24 of a metal on a carbide, nitride or boride, mostly measured as liquid drops and then raised by 28% (the median by which the solid metals' calculated surface energies exceed their liquids' measured surface tensions), were 1.3 J/m² too high on average, and their differences hardly beat predicting none (1.15 against 1.26 J/m²). The work functions of 41 faces, nearly all of elements, were 0.31 eV off, and 0.11 eV too low on average. Works between other compounds, and the distance, are unchecked. About a fifth of the library was added after this comparison: most of its magnets, ordered alloys and semimetals, every crystal of over 24 atoms, and those with Pr, Nd or a noble gas.", "properties": {"work of separation": {"bar": "missed, with an error in a change of 1.18 J/m², against a bar of 0.45 and 1.44 for predicting no change", "least_change_taken_as_resolved": "1.45 J/m²"}, "contact potential": {"bar": "missed, with an error in a change of 0.41 eV, against a bar of 0.30 and 0.82 for predicting no change", "least_change_taken_as_resolved": "0.45 eV"}}}, "warnings": ["Nothing tests how far the two crystals would react in time, or whether this interface could be grown. Other faces, endings or oxygen contents can give very different values."], "caution": "Some of these results are doubtful; see the notes after them.", "substrate": {"formula": "YIr2", "space_group": "Fd-3m", "lattice_lengths_A": [7.514, 7.514, 7.514], "face": "(110)", "cells_in_the_ending": 1, "outer_planes_before_relaxing": "Ir₂, Y₂Ir₂ at 1.3 Å, Ir₂ at 2.7 Å", "on_the_relaxed_bare_face": "each element's outermost atom lies at a depth of 0.0 Å for Ir and 1.0 Å for Y", "bare_work_function_eV": 4.53}, "film": {"formula": "TaAs2", "space_group": "C2/m", "lattice_lengths_A": [9.348, 3.406, 7.78], "face": "(100)", "cells_in_the_ending": 1, "outer_planes_before_relaxing": "As, TaAs at 0.4 Å, TaAs at 2.1 Å, As at 2.5 Å", "on_the_relaxed_bare_face": "each element's outermost atom lies at a depth of 0.0 Å for As and 0.9 Å for Ta", "note": "The lattice lengths are the unstrained crystal's, and the bare levels the strained film's.", "bare_work_function_eV": 5.02}, "fit": "3 cells of TaAs₂(100) on 2 of YIr₂(110), with [001] along [001], in 79.8 Å² and 114 atoms; the film is strained by +4.0% and −3.4% in the plane and +0.1% along its normal", "values": {"work_of_separation_J_per_m2": 3.55, "shortest_distance_across_A": 2.33, "contact_potential_eV": 0.49}, "standard_errors": {}, "definitions": {"work_of_separation_J_per_m2": "The energy to part the interface into two relaxed slabs, with the film still strained.", "shortest_distance_across_A": "The shortest distance between an atom of the substrate and one of the film.", "contact_potential_eV": "The film's work function less the substrate's, on the bare faces that join."}, "search": ["the learned potential PET-MAD, with D3's dispersion, relaxed 32 placings of 3 pairs of endings, and has a work of separation of 3.77 J/m² for this one", "YIr₂ ends, before relaxing and in one cell of its face, in Ir₂, Y₂Ir₂ at 1.3 Å, Ir₂ at 2.7 Å", "TaAs₂ ends, before relaxing and in one cell of its face, in As, TaAs at 0.4 Å, TaAs at 2.1 Å, As at 2.5 Å"], "other_endings": ["in the same DFT with YIr₂ ending in Ir, Y₂Ir₂ at 1.3 Å, Ir₂ at 2.7 Å (the cut goes through a plane of Ir₂, and leaves it partly filled, with Ir), which ranks 0.28 J/m² behind: contact potential +0.81 eV and work of separation 3.18 J/m², with a bare work function of 4.21 eV for YIr₂ and As–Ir nearest across (its joined cell's furthest atom, of Ir, moved 0.62 Å)", "in the same DFT with YIr₂ ending in Y₂Ir₂, Ir₂ at 1.3 Å, Y₂Ir₂ at 2.7 Å, which ranks 0.54 J/m² behind: contact potential +1.37 eV and work of separation 2.98 J/m², with a bare work function of 3.65 eV for YIr₂ and As–Ir nearest across (its joined cell's furthest atom, of As, moved 0.41 Å)"], "bonding": "shortest distance across 2.33 Å (As–Ir, the film's atom first); contacts within 1.17 times their covalent radii and 0.7 Å of both atoms' shortest: As–Ir 17.5 per nm² at 2.33–2.79 Å, Ta–Ir 6.3 per nm² at 2.47–3.17 Å, As–Y 6.3 per nm² at 2.83–3.15 Å", "structure": {"cell_A": [[0.0, 7.514, 0.0], [-10.626, 0.0, 0.0], [0.0, 0.0, 38.4]], "symbols": "Y Y Ir Ir Ir Ir Y Y Ir Ir Ir Ir Y Y Ir Ir Ir Ir Y Y Ir Ir Ir Ir Y Y Ir Ir Ir Ir Y Y Ir Ir Ir Ir Y Y Ir Ir Ir Ir Y Y Ir Ir Ir Ir Y Y Ir Ir Ir Ir Y Y Ir Ir Ir Ir As As Ta Ta As As As As Ta Ta As As As As Ta Ta As As As As Ta Ta As As As As Ta Ta As As As As Ta Ta As As As As Ta Ta As As As As Ta Ta As As As As Ta Ta As As", "substrate_atoms": 60, "positions_from_the_learned_potential_A": [[-5.3, 2.04, 7.35], [-2.65, 7.36, 7.36], [-1.32, 4.69, 7.54], [-3.98, 4.7, 7.54], [-2.65, 2.73, 8.5], [-5.31, 6.66, 8.5], [-2.65, 5.63, 10.01], [-5.31, 3.77, 10.01], [-3.98, 0.94, 9.93], [-1.33, 0.94, 9.93], [-5.31, 6.58, 11.23], [-2.65, 2.81, 11.23], [-5.31, 1.88, 12.58], [-2.66, 0.0, 12.58], [-1.33, 4.7, 12.58], [-3.98, 4.7, 12.58], [-2.66, 2.82, 13.91], [-5.31, 6.57, 13.91], [-2.66, 5.65, 15.21], [-5.33, 3.78, 15.22], [-3.96, 0.91, 15.22], [-1.31, 0.91, 15.33], [-5.34, 6.55, 16.59], [-2.61, 2.91, 16.45], [-5.22, 1.87, 17.77], [-2.69, 7.35, 17.9], [-1.28, 4.71, 17.82], [-3.94, 4.66, 18.01], [-2.73, 2.58, 19.05], [-5.43, 6.51, 19.33], [-10.62, 2.04, 7.35], [-7.96, 7.36, 7.36], [-6.63, 4.69, 7.54], [-9.29, 4.7, 7.54], [-7.97, 2.73, 8.5], [-10.62, 6.66, 8.5], [-7.97, 5.63, 10.01], [-10.62, 3.77, 10.01], [-9.29, 0.94, 9.93], [-6.64, 0.94, 9.93], [-10.63, 6.58, 11.23], [-7.97, 2.81, 11.23], [0.0, 1.88, 12.58], [-7.97, 0.0, 12.58], [-6.64, 4.7, 12.58], [-9.3, 4.7, 12.58], [-7.97, 2.82, 13.91], [0.0, 6.57, 13.91], [-7.97, 5.64, 15.27], [-10.6, 3.79, 15.27], [-9.29, 0.94, 15.26], [-6.65, 0.95, 15.28], [-10.55, 6.59, 16.62], [-8.07, 2.87, 16.56], [-0.0, 2.06, 18.05], [-7.97, 7.42, 17.95], [-6.55, 4.54, 17.87], [-9.17, 4.73, 18.35], [-7.71, 2.55, 19.16], [-0.13, 6.94, 19.33], [-5.6, 2.68, 31.05], [-3.83, 7.05, 30.73], [-3.83, 4.42, 30.41], [-2.06, 0.7, 29.11], [-5.6, 5.6, 28.86], [-3.83, 2.69, 28.45], [-3.83, 0.18, 27.05], [-5.6, 4.79, 26.57], [-5.6, 2.16, 26.47], [-3.83, 5.94, 24.93], [-3.85, 3.31, 24.83], [-5.61, 0.38, 24.41], [-5.62, 5.42, 22.89], [-4.05, 2.43, 22.59], [-3.84, 7.35, 22.32], [-2.1, 3.34, 21.28], [-5.91, 1.07, 20.46], [-3.6, 5.35, 20.43], [-9.14, 2.68, 31.05], [-7.37, 7.05, 30.73], [-7.37, 4.42, 30.41], [-5.6, 0.7, 29.11], [-9.14, 5.6, 28.86], [-7.37, 2.69, 28.45], [-7.37, 0.18, 27.05], [-9.14, 4.79, 26.57], [-9.14, 2.16, 26.47], [-7.37, 5.93, 24.95], [-7.35, 3.3, 24.84], [-9.12, 0.41, 24.42], [-9.16, 5.43, 22.94], [-7.26, 2.5, 22.59], [-7.4, 7.39, 22.36], [-5.6, 3.66, 20.79], [-9.15, 0.87, 20.52], [-7.5, 5.48, 20.29], [-2.06, 2.68, 31.05], [-0.29, 7.05, 30.73], [-0.29, 4.42, 30.41], [-9.14, 0.7, 29.11], [-2.06, 5.6, 28.86], [-0.29, 2.69, 28.45], [-0.29, 0.18, 27.05], [-2.06, 4.79, 26.57], [-2.06, 2.16, 26.47], [-0.28, 5.97, 24.97], [-0.28, 3.34, 24.92], [-2.08, 0.41, 24.4], [-2.02, 5.44, 22.97], [-0.2, 2.45, 22.72], [-0.26, 7.43, 22.41], [-9.09, 3.48, 21.1], [-1.96, 0.69, 20.52], [-0.39, 4.77, 20.1]], "relaxed_positions_A": [[-5.3, 2.04, 7.35], [-2.65, 7.36, 7.36], [-1.32, 4.69, 7.54], [-3.98, 4.7, 7.54], [-2.65, 2.73, 8.5], [-5.31, 6.66, 8.5], [-2.65, 5.63, 10.01], [-5.31, 3.77, 10.01], [-3.98, 0.94, 9.93], [-1.33, 0.94, 9.93], [-5.31, 6.58, 11.23], [-2.65, 2.81, 11.23], [-5.31, 1.88, 12.58], [-2.66, 0.0, 12.58], [-1.33, 4.7, 12.58], [-3.98, 4.7, 12.58], [-2.66, 2.82, 13.91], [-5.31, 6.57, 13.91], [-2.66, 5.64, 15.2], [-5.34, 3.78, 15.26], [-3.97, 0.92, 15.23], [-1.32, 0.88, 15.29], [-5.33, 6.53, 16.53], [-2.61, 2.91, 16.41], [-5.21, 1.86, 17.84], [-2.66, 7.33, 17.92], [-1.27, 4.65, 17.77], [-3.93, 4.62, 17.9], [-2.67, 2.6, 19.03], [-5.25, 6.67, 19.2], [-10.62, 2.04, 7.35], [-7.96, 7.36, 7.36], [-6.63, 4.69, 7.54], [-9.29, 4.7, 7.54], [-7.97, 2.73, 8.5], [-10.62, 6.66, 8.5], [-7.97, 5.63, 10.01], [-10.62, 3.77, 10.01], [-9.29, 0.94, 9.93], [-6.64, 0.94, 9.93], [-10.63, 6.58, 11.23], [-7.97, 2.81, 11.23], [0.0, 1.88, 12.58], [-7.97, 0.0, 12.58], [-6.64, 4.7, 12.58], [-9.3, 4.7, 12.58], [-7.97, 2.82, 13.91], [0.0, 6.57, 13.91], [-7.96, 5.65, 15.32], [-10.57, 3.78, 15.27], [-9.28, 0.95, 15.3], [-6.65, 0.97, 15.31], [-10.55, 6.56, 16.58], [-7.99, 2.91, 16.55], [-0.01, 2.0, 18.0], [-7.97, 7.41, 18.05], [-6.55, 4.61, 18.03], [-9.22, 4.68, 18.44], [-7.73, 2.57, 19.21], [-0.14, 6.94, 19.35], [-5.68, 2.66, 31.09], [-3.91, 7.03, 30.78], [-3.91, 4.4, 30.45], [-2.14, 0.68, 29.16], [-5.69, 5.59, 28.91], [-3.91, 2.67, 28.5], [-3.92, 0.16, 27.1], [-5.69, 4.77, 26.61], [-5.69, 2.14, 26.52], [-3.92, 5.93, 24.97], [-3.93, 3.29, 24.91], [-5.7, 0.38, 24.46], [-5.7, 5.42, 22.92], [-4.14, 2.4, 22.67], [-3.93, 7.34, 22.33], [-2.18, 3.27, 21.36], [-5.92, 0.99, 20.58], [-3.75, 5.2, 20.43], [-9.23, 2.66, 31.09], [-7.46, 7.03, 30.78], [-7.46, 4.4, 30.45], [-5.69, 0.68, 29.16], [-9.23, 5.59, 28.91], [-7.46, 2.67, 28.5], [-7.46, 0.16, 27.1], [-9.23, 4.77, 26.61], [-9.23, 2.14, 26.52], [-7.45, 5.91, 24.99], [-7.45, 3.29, 24.92], [-9.21, 0.39, 24.48], [-9.24, 5.41, 22.96], [-7.41, 2.49, 22.67], [-7.49, 7.39, 22.43], [-5.75, 3.6, 20.92], [-9.2, 0.88, 20.56], [-7.51, 5.43, 20.29], [-2.14, 2.66, 31.09], [-0.37, 7.03, 30.78], [-0.37, 4.4, 30.45], [-9.23, 0.68, 29.16], [-2.14, 5.59, 28.91], [-0.37, 2.67, 28.5], [-0.37, 0.16, 27.1], [-2.14, 4.77, 26.61], [-2.14, 2.14, 26.52], [-0.37, 5.95, 25.01], [-0.37, 3.33, 24.98], [-2.15, 0.4, 24.44], [-2.12, 5.42, 22.99], [-0.26, 2.44, 22.79], [-0.34, 7.42, 22.43], [-9.21, 3.5, 21.12], [-2.03, 0.68, 20.54], [-0.56, 4.77, 20.09]], "largest_force_eV_per_A": 0.054}, "notes_on_the_results": {"warnings": ["TaAs₂ has few states at its Fermi level, which its faces, strain or doping can therefore move, and it's calculated without spin–orbit coupling."]}, "run_times": ["structure search with the learned potential PET-MAD and D3 (114 atoms): 273 s on 16 vCPUs (AMD EPYC).", "r²SCAN+rVV10 relaxation of a slab in our DFT code, 7 runs (54 to 114 atoms): 42 to 250 s each on 16 vCPUs (AMD EPYC).", "r²SCAN+rVV10 single point of a slab in our DFT code, 6 runs (60 to 114 atoms): 56 to 471 s each on 60 vCPUs (AMD EPYC, Intel Xeon).", "r²SCAN+rVV10 single point of a slab in our DFT code (54 atoms): 121 s on 16 vCPUs (AMD EPYC)."]}